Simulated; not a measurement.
{"formula": "LiBa2ReN4", "space_group": "P2_1/m", "property": "point defect", "of": {"defect": "Tb on Li's site"}, "method": {"name": "HSE06 supercell at one k-point, with the atoms held where r²SCAN left them after a search in PBEsol, and corrected for its size, with the 4f electrons of Tb held in the core, as many as Tb³⁺ has", "program": "VASP 6.6.1, with our DFT code for the band gap and the permittivities, and pydefect 0.10.1 for the correction", "known_error": "This sort of defect wasn't checked systematically, but donors' levels deeper than 0.1 eV were 0.3 eV from measured ones on average, and anion vacancies' 0.5 eV; any level at which the 4f shell of Tb gains or loses an electron is missing, and so is any charge that needs one."}, "notes": ["Charges from +2 to 0 were calculated, in a supercell of 64 atoms whose images lie 10.1 Å apart. There, at one mean-value k-point, away from Γ, VASP relaxed ten defect structures with PBEsol, and then, with r²SCAN, the best at each charge that the defect held. A relaxation stops, often at its first step in the second functional, once it is predicted to gain under 4 meV more in the first or 8 meV in the second, and that gain is counted. One that runs out of steps may have up to 50 meV left. The size correction (after Kumagai and Oba) uses a static permittivity of 12.5 to 14.1 by axis.", "The 4f electrons of Tb are held in the core, so any band edge, level or trapping that they would bring is left out.", "Only the nearest neighbours are listed, so longer bonds may be left out.", "The remaining notes are on the crystal's structure and ground state.", "The gap in r²SCAN is typically 20 to 30% too narrow, by our tests."], "caution": "Some of these results are doubtful; see the notes after them.", "structure": {"cell": {"a": 6.54, "b": 6.002, "c": 7.485, "beta": 109.71}, "sites": [["Li", "2e", 0.15, 0.25, 0.3644], ["Ba", "2e", 0.6912, 0.25, 0.4217], ["Ba", "2e", 0.7647, 0.25, 0.946], ["Re", "2e", 0.2073, 0.25, 0.7861], ["N", "2e", 0.3727, 0.25, 0.0337], ["N", "2e", 0.3793, 0.25, 0.6343], ["N", "4f", 0.032, 0.0077, 0.7347]], "relaxed_in": "r²SCAN", "starting_structure": "a calculated one from the Materials Project"}, "values": {"host_band_gap_eV": 2.82, "stable_charges": [2, 1, 0], "further_charges_may_be_stable": true, "transition_levels": [{"charges": "+2/+1", "above_valence_band_eV": null, "below_conduction_band_eV": null}, {"charges": "+1/0", "above_valence_band_eV": null, "below_conduction_band_eV": null}]}, "ground_state": {"method": "r²SCAN", "program": "our DFT code", "energy_above_hull_meV_per_atom": 0, "magnetic_order": "none"}, "notes_on_the_results": {"notes": ["VASP then ran HSE06 on two of the defect's structures and on the perfect cell, with the atoms held. Those are the states that were stable in r²SCAN or might become so, and the hybrid hasn't tested any other charge. The valence-band top is the perfect cell's highest level, moved by r²SCAN's step from its k-point to the true top, and the gap of 2.8 eV is HSE06's by our DFT code. These values leave out spin–orbit coupling, which hardly changes the ground state's gap.", "A carrier is widely spread in the hybrid. In so small a cell its exchange with itself and the size correction then make its level too deep, so that isn't settled.", "As the Fermi level rises through the gap, the defect's charge goes from +2 to +1, then 0. (+2/+1) isn't settled, and came out 2.36 eV above the valence-band top and 0.46 eV below the conduction-band bottom. (+1/0) isn't settled: at a charge of 0, a further electron may well be held like the one before it, but this method can't show by how much. It isn't known whether the defect can turn negative.", "Counting from the valence-band top, the study from r²SCAN's energies, in the same gap, has (+2/+1) shallow, about 0.21 eV from the conduction-band bottom by a hydrogen-like model; (+1/0) shallow, about 0.052 eV from the conduction-band bottom by a hydrogen-like model.", "At a charge of +2, it has 4 N at 2.16 to 2.33 Å, where Li had 3 N at 1.94 to 2.07 Å, and lies 0.7 Å off the site. At a charge of +1, with one unpaired electron and 44% of the atoms' spin on three Re and one Tb, it has 4 N at 2.15 to 2.33 Å, where Li had 3 N at 1.94 to 2.07 Å, and lies 0.7 Å off the site.", "At a charge of +1 a carrier has a wide orbital, which in so small a cell gains up to 0.12 eV too much by exchange with itself, so it may be bound that much less.", "HSE06 often makes so wide a gap too narrow, by a few tenths of an eV or, in the widest, by over 2 eV, so levels may lie further from one edge or both than is given, and one just inside the true gap may be missed."]}, "run_times": {"this_property": ["Our DFT code, r²SCAN single point (16 atoms, 36 k-points): 10 s on 4 vCPUs (AMD EPYC).", "Our DFT code, HSE06 single point with band energies (16 atoms, 36 k-points, bands at 2 k-points): 1.7 min on 16 vCPUs (AMD EPYC).", "Our DFT code, r²SCAN single point with band energies (16 atoms, 80 k-points, bands at 4 k-points): 13 s on 4 vCPUs (AMD EPYC).", "Our DFT code, r²SCAN DFPT Γ-point phonons, permittivity and Born charges with their ground state (16 atoms, 60 k-points, further k-points of its own for the field's response): 42 s on 16 vCPUs (AMD EPYC).", "pydefect, finite-size charge corrections, 9 runs: 2 s each on 4 vCPUs (Intel Xeon), summing to 18 s.", "Its runs, timed or not, include those on the perfect crystal, and the semilocal search for the defect's structures."]}}